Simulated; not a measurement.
{"formula": "BaAl(BO3)F2", "space_group": "P-62c", "property": "point defect", "of": {"defect": "Be on B's site"}, "method": {"name": "DD-RSH-CAM supercell at one k-point, with the atoms held where r²SCAN left them after a search in PBEsol, and corrected for its size", "program": "VASP 6.6.1, with our DFT code for the band gap and the permittivities, and pydefect 0.10.1 for the correction", "known_error": "Four deep acceptors' levels were 0.4 to 1.2 eV deeper than measured."}, "notes": ["Charges from +1 to −1 were calculated, in a supercell of 64 atoms whose images lie 9.8 Å apart. There, at one mean-value k-point, away from Γ, VASP relaxed ten defect structures with PBEsol, and then, with r²SCAN, the best at each charge that the defect held. A relaxation stops, often at its first step in the second functional, once it is predicted to gain under 4 meV more in the first or 8 meV in the second, and that gain is counted. One that runs out of steps may have up to 50 meV left. The size correction (after Kumagai and Oba) uses a static permittivity of 8.7 to 9.3 by axis.", "Each charge's spin was chosen at a k-point that splits degenerate levels, and in PBEsol unless another came close there, so a higher one may be the true one. Only the nearest neighbours are listed, so longer bonds may be left out.", "In our tests on nine oxides of Zn, Cd or main-group metals, DD-RSH-CAM's gap was always wider than the measured one, by 0.7 eV on average. So this gap may be too wide, and levels may lie nearer one edge or both than is given.", "The remaining notes are on the crystal's structure and ground state.", "The gap in r²SCAN is typically 20 to 30% too narrow, by our tests."], "caution": "Some of these results are doubtful; see the notes after them.", "values": {"host_band_gap_eV": 10.95, "stable_charges": null, "transition_levels": [{"charges": "+1/-1", "above_valence_band_eV": null, "below_conduction_band_eV": null}]}, "structure": {"cell": {"a": 4.887, "c": 9.372}, "sites": [["Ba", "2a", 0, 0, 0], ["Al", "2c", "1/3", "2/3", 0.25], ["B", "2d", "2/3", "1/3", 0.25], ["O", "6h", 0.3829, 0.0555, 0.25], ["F", "4f", "1/3", "2/3", 0.0538]], "relaxed_in": "r²SCAN", "starting_structure": "a calculated one from the Materials Project"}, "ground_state": {"method": "r²SCAN", "program": "our DFT code", "energy_above_hull_meV_per_atom": 0, "magnetic_order": "none"}, "notes_on_the_results": {"notes": ["VASP then ran DD-RSH-CAM on three of the defect's structures and on the perfect cell, with the atoms held. Those are the states that were stable in r²SCAN or might become so, and the hybrid hasn't tested any other charge. The valence-band top is the perfect cell's highest level, moved by r²SCAN's step from its k-point to the true top, and the gap of 11.0 eV is DD-RSH-CAM's by our DFT code. DD-RSH-CAM's share of exact exchange falls from 100% at short range to 38% at long range, which is the inverse of the crystal's electronic permittivity, and is half way between at 0.3 Å.", "The study in r²SCAN has these doubts. At a charge of +1, but for the move of the valence-band top to HSE06's, holes are bound hardly more deeply than in the perfect crystal, if at all, and may lie on the host. So that charge isn't counted. Whether a charge more positive than 0 is stable isn't known, since that turns on an energy that this method can't give. The hybrid ran only on its structures, so a level beside a charge of +1 isn't settled here either.", "As the Fermi level rises through the gap, the defect's charge seems to go from +1 to −1. (+1/−1) isn't settled, and came out 3.32 eV above the valence-band top and 7.63 eV below the conduction-band bottom. It takes more than one electron at once (negative U), and there the charge 0 lies 0.17 eV higher.", "Counting from the valence-band top, the study from r²SCAN's energies, in HSE06's gap of 8.3 eV, has (+1/0) at 1.37 eV; (0/−1) at 1.60 eV. That puts (+1/0) 6.93 eV and (0/−1) 6.70 eV below HSE06's conduction-band bottom. Not all of that study's levels are settled.", "At a charge of −1, it has 3 O at 1.52 Å, where B had 3 O at 1.37 Å. At a charge of +1, with two unpaired electrons and 78% of the atoms' spin on two O, it has 3 O at 1.55 to 1.60 Å and 1 F at 1.59 Å, where B had 3 O at 1.37 Å, and lies 0.7 Å off the site.", "At a charge of 0, DD-RSH-CAM leaves a force of 3.1 eV/Å, net of any in the perfect cell, on an atom of a localised state that misses being stable by 0.17 eV, so that state might gain up to some tenths of an eV by relaxing."]}, "run_times": {"this_property": ["Our DFT code, r²SCAN DFPT permittivity and Born charges with their ground state (16 atoms, 75 k-points, further k-points of its own for the field's response): 10 s on 16 vCPUs (AMD EPYC).", "Our DFT code, RPA@r²SCAN dielectric matrix at one q-point with its ground state (16 atoms, 4 k-points, 808 empty bands, 150 eV screening cutoff): 11 s on 16 vCPUs (Intel Xeon).", "Our DFT code, DD-RSH-CAM single point (16 atoms, 32 k-points): 25 s on 16 vCPUs (Intel Xeon).", "Our DFT code, DD-RSH-CAM's screened stand-in single point with band energies (16 atoms, 32 k-points, bands at 2 k-points): 33 s on 16 vCPUs (Intel Xeon).", "Our DFT code, r²SCAN single point (16 atoms, 75 k-points): 14 s on 4 vCPUs (Intel Xeon).", "Our DFT code, HSE06 single point with band energies (16 atoms, 32 k-points, bands at 2 k-points): 30 s on 16 vCPUs (Intel Xeon).", "Our DFT code, r²SCAN single point with band energies (16 atoms, 108 k-points, bands at 4 k-points): 19 s on 4 vCPUs (Intel Xeon).", "Our DFT code, r²SCAN DFPT Γ-point phonons, permittivity and Born charges with their ground state (16 atoms, 75 k-points, further k-points of its own for the field's response): 27 s on 16 vCPUs (AMD EPYC).", "pydefect, finite-size charge corrections, 11 runs: 1 to 4 s each on 4 vCPUs (AMD EPYC), summing to 24 s.", "Its runs, timed or not, include those on the perfect crystal, and the semilocal search for the defect's structures."]}}